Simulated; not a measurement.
{"formula": "BaSn2Cl6", "space_group": "C2/m", "property": "orbital make-up of the electronic states", "method": {"name": "r²SCAN+rVV10, with Löwdin's projections of the states", "program": "our DFT code", "known_error": "In our tests on 61 crystals, our DFT code and VASP agreed within 0.05 eV on a centre and 1 point on a share nine times in ten, but another choice of orbitals often changes a share by 10 to 60% of itself, and typically moves a centre by 0.1 eV, or by 0.3 for an early metal's d and 0.7 for a metal's p."}, "notes": ["Our DFT code projects the states on free atoms' orbitals, made orthogonal by Löwdin's method, and our own script averages over energy, so counts and shares are approximate.", "A shell's centre is the mean energy of the middle 80% of its filled states, over all its element's atoms, and its marks are the means around their 10% and 90% points. Its count includes its share of the bonds, so a formally empty shell has one too.", "Energies are from the valence-band top, and states are counted down to −17 eV. A shell may have gaps between its marks, so its centre is a mean and needn't be a level. Weight in a distant band can pull a mark far out, and the centre too.", "The shares of the highest filled and the lowest empty state are means over any states that are degenerate with them. Those within 0.3 eV can differ, since a flatter band nearby can outweigh that state.", "The rest of the states lies in shells that aren't named, such as most elements' outer s, or in no orbital, as between the atoms. Most metals' empty p shells aren't projected on, so their neighbours' counts and shares take in part of that weight.", "The empty d shell of Ba is projected on for the shares, and not for the counts.", "The d shell of Ba is wide enough to take in part of the neighbours' states, so its weight in the filled states can be too high.", "These states are calculated without spin–orbit coupling, which would split Ba 5p and Sn 5p.", "The remaining notes are on the crystal's structure and ground state.", "The gap of a halide in r²SCAN+rVV10 is typically 25 to 35% too narrow, by our tests."], "caution": "The crystal's structure or ground state is in some doubt; see the notes after the results.", "structure": {"cell": {"a": 11.079, "b": 5.437, "c": 9.778, "beta": 114.28}, "sites": [["Ba", "2a", 0, 0, 0], ["Sn", "4i", 0.2201, 0, 0.6545], ["Cl", "4i", 0.0012, 0, 0.6789], ["Cl", "4i", 0.2889, 0, 0.293], ["Cl", "4i", 0.3329, 0, 0.9476]], "relaxed_in": "r²SCAN+rVV10", "starting_structure": "a calculated one from the Alexandria database"}, "values": {"filled_shells": {"Ba 5p": {"electrons_per_atom": 6.0, "centre_eV": -11.74, "lower_mark_eV": -11.9, "upper_mark_eV": -11.6}, "Sn 5s": {"electrons_per_atom": 1.9, "centre_eV": -4.29, "lower_mark_eV": -8.1, "upper_mark_eV": -0.2}, "Sn 5p": {"electrons_per_atom": 1.4, "centre_eV": null, "lower_mark_eV": null, "upper_mark_eV": -0.6}, "Cl 3p": {"electrons_per_atom": 5.5, "centre_eV": -2.25, "lower_mark_eV": -4.1, "upper_mark_eV": -1.0}}, "shares_within_0.3_eV_of_the_valence_band_top_percent": {"Cl 3p": 60, "Sn 5s": 27, "Sn 5p": 11, "the rest": 1}, "shares_within_0.3_eV_of_the_conduction_band_bottom_percent": {"Sn 5p": 72, "Cl 3p": 11, "Ba 5d": 3, "Sn 5s": 2, "the rest": 12}, "shares_of_the_highest_filled_state_percent": {"Cl 3p": 57, "Sn 5s": 30, "Sn 5p": 11, "the rest": 1}, "shares_of_the_lowest_empty_state_percent": {"Sn 5p": 74, "Cl 3p": 10, "Ba 5d": 3, "Sn 5s": 2, "the rest": 12}}, "ground_state": {"method": "r²SCAN+rVV10", "program": "our DFT code", "energy_above_hull_meV_per_atom": 49, "magnetic_order": "none"}, "notes_on_the_results": {"notes": ["Part of Sn 5p lies far down, among the s bands, which pull its lower mark down to −14.7 eV, and can pull its centre too, which comes out at −4.41 eV, so neither is given as a value.", "The highest energy at which Ba 5p holds most of the states is −11.58 eV, and the next band begins 4.85 eV above that.", "The remaining notes are on the crystal's structure and ground state.", "The crystal's relaxation moved far from the starting structure."]}, "run_times": {"this_property": ["Our DFT code, r²SCAN+rVV10 single point with density of states, 2 runs (9 atoms, 6×6×6 k-mesh, 12×12×12 k-mesh for the density of states): 24 s each on 16 vCPUs (AMD EPYC).", "Of these, the runs added for the analysis of the shells (methods run: r²SCAN+rVV10) used 6.4 vCPU-minutes.", "Of these, the runs added for the analysis of the band edges (methods run: r²SCAN+rVV10) used 6.4 vCPU-minutes.", "A calculation may also rest on runs that weren't added for it."]}}